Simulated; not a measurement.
{"formula": "CrMnIr6", "space_group": "P4/mmm", "property": "plasma frequency and Fermi velocity", "method": {"name": "r²SCAN", "program": "The DFT code and BoltzTraP2 26.3.1", "known_error": "In our tests on 28 metals, its plasma frequencies missed the measured ones by 13% in the median and were mostly too high, most of all in the magnets Fe and FeSn, at 1.7 and 2.6 times the measured."}, "notes": ["BoltzTraP2 interpolated the bands from 1125 irreducible k-points. The sums over the Fermi surface are at 300 K, without spin–orbit coupling. The plasma frequency is Drude's, unscreened. All electrons are taken to have one mean free path λ, which isn't calculated. Correlations that make electrons heavier are left out.", "These are the figures of the magnetic order that is given, and can change much with that order.", "The remaining notes are on the crystal's structure and ground state.", "r²SCAN puts the magnetic metals Cr, Fe and Co too low in energy beside many of their compounds, so one that has been made can seem unstable, most of all where that element is among its competing phases.", "r²SCAN can give a metal moments that are too large, or that the real one lacks, and can choose the wrong order."], "structure": {"cell": {"a": 5.388, "c": 3.808}, "sites": [["Cr", "1a", 0, 0, 0], ["Mn", "1c", 0.5, 0.5, 0], ["Ir", "2f", 0, 0.5, 0], ["Ir", "4k", 0.2477, 0.2477, 0.5]], "relaxed_in": "r²SCAN", "starting_structure": "a calculated one from the Alexandria database"}, "values": {"plasma_frequency_eV": 5.59, "rms_fermi_velocity_1e5_m_per_s": 4.58, "resistivity_times_mean_free_path_1e-16_ohm_m2": 8.17, "lowest_plasma_frequency_eV": 5.07, "highest_plasma_frequency_eV": 5.82, "resistivity_times_mean_free_path_along_best_axis_1e-16_ohm_m2": 7.55, "resistivity_times_mean_free_path_along_worst_axis_1e-16_ohm_m2": 9.79, "spin_polarisation_of_current_percent": 18}, "ground_state": {"method": "r²SCAN", "program": "dft", "energy_above_hull_meV_per_atom": 5, "magnetic_order": "ferromagnetic"}, "notes_on_the_results": {"notes": ["The plasma frequency is 5.82 eV in the ab plane and 5.07 along c, with a root mean square of 5.59.", "The resistivity times λ is 7.55 × 10⁻¹⁶ Ω m² in the ab plane and 9.79 along c, with a harmonic mean of 8.17.", "The mean plasma frequency is 4.29 eV for the majority spin and 3.57 eV for the minority spin, which add in squares. In these sums the two spins have 0.59 and 0.19 states per eV and atom, with root-mean-square velocities of 4.06 and 5.89 × 10⁵ m/s. With one relaxation time, the current's spin polarisation is 18%, in favour of the majority spin."]}, "run_times": {"this_property": ["r²SCAN single point with band energies, 9 runs (8 atoms, 784 k-points, spin-polarised): from 14 s (bands at 80 k-points) to 22 s (bands at 375 k-points) on 16 vCPUs (AMD EPYC), summing to 2.7 min.", "BoltzTraP2, band interpolation and Boltzmann transport, 4 runs (8 atoms, 17 bands): from 10 s (180 irreducible k-points) to 21 s (1,125 irreducible k-points) on 4 vCPUs (AMD EPYC), summing to 60 s.", "Together these used 48 vCPU-minutes."]}}